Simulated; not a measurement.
{"formula": "FePO4", "space_group": "P3_121", "property": "band gap", "method": {"name": "HSE06, without phonons or spin–orbit coupling", "program": "dft", "known_error": "In our tests on 44 magnetic insulators of 3d metals, HSE06 missed the measured gap, mostly an edge of absorption, by 0.7 eV on average, and was usually too wide."}, "notes": ["Whether the gap is direct is judged in the zone of the magnetic cell, which is twice as large as the crystal's primitive cell and folds its bands.", "Excitations within a partly filled d shell can absorb light far below this gap.", "The remaining notes are on the crystal's structure and ground state.", "A real form can lie above another if it is made at high pressure or temperature. DFT can also misrank two forms, as r²SCAN puts rutile above anatase, and hcp Co above bcc.", "r²SCAN+U can choose the wrong magnetic order, or give one to a crystal that really has none."], "caution": "The crystal's structure or ground state is in some doubt; see the notes after the results.", "values": {"band_gap_eV": 4.19, "gap_type": "direct", "least_direct_gap_eV": 4.19, "sizes_of_the_largest_moments_within_atomic_spheres_μB": {"Fe": 3.9, "O": 0.11}}, "measured": ["Measured on FePO4 (Pnma): ordered moment 4.15 μB (for Fe, at 2 K, by neutron diffraction, on a powder)."], "structure": {"cell": {"a": 5.044, "c": 11.308}, "sites": [["Fe", "3a", 0.4571, 0, "1/3"], ["P", "3b", 0.455, 0, "5/6"], ["O", "6c", 0.0969, 0.6799, 0.2708], ["O", "6c", 0.1444, 0.7348, 0.7931]], "relaxed_in": "r²SCAN+U (U = 2.5 eV on Fe)", "starting_structure": "a measured one from the Crystallography Open Database"}, "ground_state": {"method": "r²SCAN+U", "program": "dft", "energy_above_hull_meV_per_atom": 16, "band_gap_eV": 3.01, "magnetic_order": "antiferromagnetic"}, "notes_on_the_results": {"notes": ["The remaining notes are on the crystal's structure and ground state.", "The crystal lies 16 meV per atom above another structure of this formula, one from the Materials Project in space group P-1."]}, "run_times": {"this_property": ["HSE06 single point with band energies (36 atoms, 16 k-points, bands at 4 k-points, spin-polarised): 2.1 min on 16 vCPUs (AMD EPYC)."]}}